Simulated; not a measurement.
{"formula": "AuAl5Te8", "space_group": "P-42m", "property": "band gap under pressure", "method": {"name": "r²SCAN+rVV10, from cells of slightly less and more volume with the shape and atoms relaxed, at 0 K", "program": "dft", "known_error": "In our tests of r²SCAN on nine mostly stiff crystals without moments, the gap's dE/d ln V was on average 1.0 eV from the measured one and its dE/dP 7 meV per GPa, though a soft crystal's error per GPa can be many times that."}, "notes": ["The slopes leave out spin–orbit coupling, which can change them.", "The remaining notes are on the crystal's structure and ground state.", "Without spin–orbit coupling, a narrow gap in r²SCAN+rVV10 of a compound of Sb, Te, Hg or Tl can be too wide as well as too narrow."], "caution": "Some of these results are doubtful; see the notes after them.", "structure": {"cell": {"a": 5.936, "c": 12.207}, "sites": [["Au", "1a", 0, 0, 0], ["Al", "1b", 0.5, 0.5, 0.5], ["Al", "4m", 0, 0.5, 0.2493], ["Te", "4n", 0.2324, 0.2324, 0.3861], ["Te", "4n", 0.2703, 0.2703, 0.8759]], "relaxed_in": "r²SCAN+rVV10", "starting_structure": "a guess, made by putting other elements into a structure that a learned potential had relaxed, and scaling its cell"}, "values": {"gap_slope_with_pressure_meV_per_GPa": null, "gap_slope_with_log_volume_eV": null, "least_direct_gap_slope_with_log_volume_eV": -2.03, "hydrostatic_bulk_modulus_GPa": 37.2}, "ground_state": {"method": "r²SCAN+rVV10", "program": "dft", "energy_above_hull_meV_per_atom": 17, "band_gap_eV": 1.16, "band_gap_with_spin_orbit_eV": 1.14, "magnetic_order": "none"}, "notes_on_the_results": {"notes": ["With 2% less and more volume (steps of 0.02 in ln V), and the shape and atoms relaxed, the pressure changes by +0.78 and −0.71 GPa, which is a bulk modulus of 37.2 GPa. Each 1% of volume changes a by 0.28% and c by 0.43%.", "The r²SCAN+rVV10 gap changes by −16 meV when squeezed and by −8 meV when stretched. Those make no single slope. The squeezed side alone gives a dE/d ln V of 0.82 eV and the stretched side −0.40, and neither counts as a result.", "The least direct gap changes by +41 meV when squeezed and by −41 meV when stretched, so its dE/d ln V is −2.03 eV and its dE/dP is 54.6 meV per GPa."]}, "run_times": {"this_property": ["r²SCAN+rVV10 relaxation in a fixed cell, 5 runs (14 atoms, 100 k-points): from 11 s (1 step) to 30 s (4 steps) on 16 vCPUs (Intel Xeon), summing to 1.9 min.", "r²SCAN+rVV10 single point with band energies, 3 runs (14 atoms, 32 k-points, bands at 47 k-points): 19 to 30 s each on 16 vCPUs (Intel Xeon), summing to 70 s.", "Together these used 49 vCPU-minutes."]}}